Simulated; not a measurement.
{"formula": "AgZnGaS3", "space_group": "Cm", "property": "large polarons", "method": {"name": "r²SCAN, by Fröhlich's model and Feynman's solution of it, from the band masses, the Born charges and the vibrations at Γ", "program": "dft", "known_error": "In our tests on six simple semiconductors and halides, the electrons' coupling lay within 20% of the value that follows from measurements in five (listed by Devreese, arXiv:cond-mat/0004497) and was half of it in CuCl (whose measured phonon we took from memory), and holes, edges of d or f bands and compounds of Pb, Bi or Po weren't tested."}, "notes": ["Masses are in electron masses, at the polar phonons' energy from each band edge, and α is the Fröhlich coupling. The model leaves out short-range forces, which can trap a carrier whatever its α.", "Here k is in the reciprocal vectors of the cell that is given.", "The remaining notes are on the crystal's structure and ground state.", "r²SCAN puts Cu's and Ag's filled d levels too high, so such a compound's gap is typically 0.6 to 1.1 eV too narrow, and can close."], "caution": "Some of these results are doubtful; see the notes after them.", "values": {"electron_frohlich_coupling": 0.451, "electron_polaron_binding_meV": 18, "electron_polaron_mass_m_e": 0.21, "hole_frohlich_coupling": 1.3, "hole_polaron_binding_meV": 52, "hole_polaron_mass_m_e": 1.6, "mean_longitudinal_polar_phonon_meV": 39}, "structure": {"cell": {"a": 12.933, "b": 3.798, "c": 5.666, "beta": 115.86}, "sites": [["Ag", "2a", 0, 0, 0], ["Zn", "2a", 0.3326, 0, 0.3155], ["Ga", "2a", 0.6638, 0, 0.6643], ["S", "2a", 0.1777, 0, 0.4378], ["S", "2a", 0.4986, 0, 0.6981], ["S", "2a", 0.8182, 0, 0.0662]], "relaxed_in": "r²SCAN", "starting_structure": "a calculated one, made by putting other elements into a structure from the Materials Project or the Crystallography Open Database and relaxing it with the learned potential PET-OMat"}, "ground_state": {"method": "r²SCAN", "program": "dft", "energy_above_hull_meV_per_atom": 22, "magnetic_order": "none"}, "notes_on_the_results": {"notes": ["ε∞ is 6.04 and ε₀ is 9.03, and 1/ε∞ − 1/ε₀, as a mean over directions, is 0.0549. The longitudinal polar modes that screen most lie between 25 and 50 meV.", "Electrons, at Γ: the conductivity mass is 0.19, and α uses ⟨√m⟩² = 0.19. Summed over the polar modes, α is 0.45, and with a mean phonon of 39 meV the length √(ħ/2mω) is 22.6 Å. The polaron is bound by 17.7 meV, and its mass is 0.21.", "Holes, at the zone-boundary point k = (1, 0, 0): the conductivity mass is 1.1, and α uses ⟨√m⟩² = 1.7. Summed over the polar modes, α is 1.30, and with a mean phonon of 39 meV the length √(ħ/2mω) is 7.6 Å. The polaron is bound by 51.7 meV, and its mass is 1.6. With the band's anisotropy, the coupling is taken to add to the polaron's mass as α = 1.94 would in a round band. By direction and band, the masses run from about 0.46 to 7.3 or more, so one mass stands for them only roughly.", "With so narrow a calculated gap, ε∞ and a light band's mass can be far off, and the polarons' values with them."]}, "run_times": {"this_property": ["r²SCAN DFPT Γ-point phonons, permittivity and Born charges with their ground state (6 atoms, 200 k-points, 1,372-point k-mesh for the density and further k-points of its own for the field's response): 49 s on 16 vCPUs (AMD EPYC).", "r²SCAN single point with band energies, 2 runs (6 atoms, 64 k-points, bands at 105 k-points): 12 to 13 s each on 4 vCPUs (AMD EPYC).", "Together these used 15 vCPU-minutes."]}}